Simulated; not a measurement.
{"formula": "BiVO4", "space_group": "I4_1/amd", "property": "Bader charges", "method": {"name": "r²SCAN, with Bader's analysis of the density", "program": "our DFT code", "known_error": "In our tests on over 100 crystals, our DFT code's and VASP's mean charges of an element differed by 0.01 e in the median, and by about 0.3 e at most, in perchlorates, where our DFT code's match a calculation with all the electrons."}, "notes": ["A Bader charge is not an oxidation state: in a salt it's usually smaller, and in an alloy it also counts how the atoms share the space.", "Our own script averages the atoms' charges, and gives any maximum of the density on a bond between two like atoms of a non-metal or metalloid to those atoms.", "The values leave out spin–orbit coupling.", "The remaining notes are on the crystal's structure and ground state.", "With spin–orbit coupling a gap in r²SCAN is usually too narrow, so it needn't be nearer the real one than the gap without."], "structure": {"origin_choice": 2, "cell": {"a": 7.303, "c": 6.441}, "sites": [["Bi", "4a", 0, 0.75, 0.125], ["V", "4b", 0, 0.25, 0.375], ["O", "16h", 0, 0.069, 0.2059]], "relaxed_in": "r²SCAN", "starting_structure": "a measured one from the Crystallography Open Database"}, "values": {"mean_charges_e": {"Bi": 2.16, "V": 2.25, "O": -1.1}, "mean_basin_volumes_Å3": {"Bi": 16.2, "V": 7.6, "O": 15.5}}, "ground_state": {"method": "r²SCAN", "program": "our DFT code", "energy_above_hull_meV_per_atom": 0, "magnetic_order": "none"}, "notes_on_the_results": {"notes": ["The remaining notes are on the crystal's structure and ground state.", "Without spin–orbit coupling, a wide gap in r²SCAN of an oxide of Bi is typically within about 10% of the measured edge of absorption."]}, "run_times": {"this_property": ["Our DFT code, r²SCAN single point with Bader charges (12 atoms, 6×6×6 k-mesh): 8 s on 4 vCPUs (AMD EPYC)."]}}